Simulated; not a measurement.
{"formula": "BaCaSc2F10", "space_group": "I4/mmm", "property": "band gap", "method": {"name": "HSE06, without phonons or spin–orbit coupling, but for the values that name the coupling", "program": "dft"}, "notes": ["HSE06's band edges were sought on its k-mesh, at points where the ground state's bands lie at or near their edges, and where its own levels pointed to a narrower gap. So a place that symmetry doesn't fix is usually taken from those bands, and is only rough.", "Coordinates of k are in the reciprocal axes of the conventional cell."], "values": {"band_gap_eV": 8.56, "gap_type": "indirect", "valence_top_at": "Γ", "conduction_bottom_at": "zone-boundary point k = (0.5, 0.5, 0)", "least_direct_gap_eV": 8.59, "least_direct_gap_at": "near k = (0.37, 0, 0)", "band_gap_with_spin_orbit_eV": 8.56}, "structure": {"cell": {"a": 7.8, "c": 11.408}, "sites": [["Ba", "4d", 0, 0.5, 0.25], ["Ca", "4e", 0, 0, 0.2576], ["Sc", "8h", 0.2615, 0.2615, 0], ["F", "8i", 0.3285, 0, 0], ["F", "16m", 0.1786, 0.1786, 0.1588], ["F", "16n", 0, 0.2319, 0.3943]], "relaxed_in": "r²SCAN", "starting_structure": "a guess, made by putting other elements into another crystal's structure, and relaxing or resizing it with learned potentials"}, "ground_state": {"method": "r²SCAN", "program": "dft", "energy_above_hull_meV_per_atom": 2, "band_gap_eV": 6.74, "magnetic_order": "none"}, "notes_on_the_results": {"notes": ["Spin–orbit coupling doesn't change the gap in r²SCAN on this structure, and so is taken not to change HSE06's."], "on_the_method": {"known_error": "In our tests on 19 halides to which it gave over 6 eV, HSE06 was 2 eV narrower than the measured gap on average."}}, "run_times": {"this_property": ["HSE06 single point with band energies (28 atoms, 16 k-points, bands at 3 k-points): 24 s on 16 vCPUs (AMD EPYC).", "r²SCAN+SOC single point with band energies (28 atoms, 3×3×3 k-mesh, with a search for the band edges over many further k-points): 19 s on 16 vCPUs (AMD EPYC).", "Together these used 11 vCPU-minutes.", "Of these, the runs added for a study of the band edges with spin–orbit coupling (methods run: r²SCAN+SOC) used 5.1 vCPU-minutes.", "A calculation may also rest on runs that weren't added for it."]}}